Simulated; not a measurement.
{"formula": "C16H21BrO", "space_group": "P2_1", "property": "band gap", "method": {"name": "HSE06, without phonons or spin–orbit coupling, but for the values that name the coupling", "program": "dft", "known_error": "In our tests on crystals of molecules or rare-gas atoms, HSE06's gap was 2 to 4.6 eV narrower than our G₀W₀'s and 3.8 narrower than one measured band gap, though 0.3 above one edge of absorption."}, "notes": ["Coordinates of k are in the reciprocal axes of the conventional cell."], "structure": {"cell": {"a": 9.983, "b": 7.003, "c": 10.04, "beta": 93.98}, "sites": [["C", "2a", 0.0127, -0.0079, 0.0014], ["C", "2a", 0.0478, 0.9896, 0.1376], ["C", "2a", 0.0471, 0.4894, 0.7673], ["C", "2a", 0.1135, 0.9931, 0.8982], ["C", "2a", 0.1244, 0.4959, 0.0364], ["C", "2a", 0.1742, 0.6379, 0.4803], ["C", "2a", 0.1839, 0.4962, 0.8046], ["C", "2a", 0.1905, 0.2706, 0.5182], ["C", "2a", 0.2209, 0.5, 0.9429], ["C", "2a", 0.2346, 0.4702, 0.5571], ["C", "2a", 0.29, 0.4975, 0.7027], ["C", "2a", 0.3291, 0.3371, 0.4911], ["C", "2a", 0.3691, 0.686, 0.7124], ["C", "2a", 0.389, 0.3273, 0.7265], ["C", "2a", 0.3957, 0.4933, 0.1171], ["C", "2a", 0.4429, 0.2829, 0.5908], ["H", "2a", 0.0138, 0.4816, 0.6626], ["H", "2a", 0.0639, 0.984, 0.7981], ["H", "2a", 0.0939, 0.7064, 0.5315], ["H", "2a", 0.1314, 0.5926, 0.3821], ["H", "2a", 0.1198, 0.2578, 0.4318], ["H", "2a", 0.1547, 0.4973, 0.142], ["H", "2a", 0.1726, 0.1245, 0.9052], ["H", "2a", 0.1831, 0.8735, 0.9123], ["H", "2a", 0.1782, 0.1641, 0.595], ["H", "2a", 0.2492, 0.7471, 0.4637], ["H", "2a", 0.3037, 0.809, 0.6913], ["H", "2a", 0.3349, 0.204, 0.7625], ["H", "2a", 0.3494, 0.3608, 0.3877], ["H", "2a", 0.3628, 0.3577, 0.1578], ["H", "2a", 0.357, 0.6123, 0.1736], ["H", "2a", 0.4176, 0.7021, 0.812], ["H", "2a", 0.4461, 0.6864, 0.6402], ["H", "2a", 0.4743, 0.1335, 0.5836], ["H", "2a", 0.4679, 0.3611, 0.8031], ["H", "2a", 0.4689, 0.8709, 0.4254], ["H", "2a", 0.5047, 0.4992, 0.1224], ["O", "2a", 0.3544, 0.5073, 0.9791], ["Br", "2a", 0.2338, 0.988, 0.1982]], "relaxed_in": "r²SCAN+rVV10", "starting_structure": "a measured one from the Crystallography Open Database"}, "values": {"band_gap_eV": 4.59, "gap_type": "indirect, but nearly direct", "valence_top_at": "zone-boundary point k = (0, 0, 0.5)", "conduction_bottom_at": "zone-boundary point k = (0.5, 0, −0.5)", "least_direct_gap_eV": 4.62, "least_direct_gap_at": "zone-boundary point k = (0, 0, 0.5)", "band_gap_with_spin_orbit_eV": 4.59}, "ground_state": {"method": "r²SCAN+rVV10", "program": "dft", "energy_above_hull_meV_per_atom": 150, "band_gap_eV": 3.79, "magnetic_order": "none"}, "notes_on_the_results": {"notes": ["Spin–orbit coupling doesn't change the gap in r²SCAN on this structure, and so is taken not to change HSE06's."]}, "run_times": {"this_property": ["HSE06 single point with band energies (78 atoms, 12 k-points, bands at 6 k-points): 49 s on 32 vCPUs (Intel Xeon).", "r²SCAN single point, 2 runs (78 atoms): 21 s (18 k-points) and 52 s (54 k-points) on 16 vCPUs (Intel Xeon).", "r²SCAN single point with band energies, 3 runs (78 atoms, 18 k-points): from 40 s (bands at 9 k-points) to 74 s (bands at 60 k-points) on 16 vCPUs (Intel Xeon), summing to 3.0 min.", "r²SCAN+SOC single point with band energies (78 atoms, 18 k-points, with a search for the band edges over many further k-points): 4.1 min on 16 vCPUs (Intel Xeon).", "Together these used 2.6 vCPU-hours.", "Of these, the runs added for a study of the band edges with spin–orbit coupling (methods run: r²SCAN, r²SCAN+SOC) used 2.2 vCPU-hours.", "A calculation may also rest on runs that weren't added for it."]}}